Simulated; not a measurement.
{"film": "amorphous In–Zn oxide (In:Zn = 1:2)", "defect": "one F in place of an O", "series": "F atoms in place of O in amorphous In–Zn oxide (In:Zn = 1:2), from site to site", "method": "Plane-wave PAW DFT in our DFT code, at the one k-point (¼, ¼, ¼) and at the film's own fixed lattice. r²SCAN found the structures, with the middle of a smooth cutoff at 330 eV in the searches and then at 540 eV. HSE06, DD-PBE0 and HISS are single points at those structures, at 510 eV. DD-PBE0 has 1/ε∞ = 0.249 of exact exchange, by the film's calculated ε∞, and HISS is a double range-separated hybrid. An even number of electrons was relaxed without spin, and then tested for a lower magnetic state in r²SCAN, but not in the hybrids. \"HSE06, relaxed\" is no single point, but has each structure converged again in HSE06. At each charge DFT relaxed starting structures about the site. Where a first round of those gave a form of the wanted sort, with an even number of electrons, a learned potential proposed more. The lowest form of that sort was taken, which needn't be the lowest in the cell. Where hops were searched, it then settled, step by step, into any lower minimum that it reaches with its charge kept, either over less than 0.2 eV or, if that minimum is no hop away, by a way no higher than its lowest hop. The film wasn't annealed about it. At +1 it's the ion F⁻ at the chosen O's site, or within 2.5 Å of it. At −1, r²SCAN searched for a form that traps two further electrons on metals, of which one lies within 4.2 Å of that site or of the ion. Where there is none, or the level (+1/−1) lies over the conduction edge, it's a shallow donor as far as this search shows, and any such trap is at most metastable. Its starts had the ion at or beside its site, so that form and level are for an ion that has had no time to diffuse away. Parting into a neutral vacancy and a distant ion is often lower, and is estimated apart, where both were calculated. That adds the vacancy's formation energy to that of the added ion that is its cell's lowest in r²SCAN, with no interaction or barrier. Charge 0 wasn't searched, since all three traps of one electron that we tested gave it to the band in a larger cell. A formation energy has the Fermi level at the same method's conduction edge, counts F from ½F₂ and O from ½O₂ at rest, and has Kumagai and Oba's correction for a charge's images. A level (q/q′) is the Fermi level at which those charges' lowest forms tie. Unless they say otherwise, levels are counted from the same method's conduction edge in the perfect cell, with its atoms at rest, so a positive one is in the band. The valence edge is that cell's highest filled level, and a level under it means that the holes would rather be in the band. Two charges' forms may lie at different places, and what is calculated from both then includes the energy of that move. The edges are from a 2×2×2 mesh through Γ. Electrons that spread over more than a quarter of the atoms are the band's, and give no value. Atoms' charges and spins, lengths and harmonic wavenumbers are r²SCAN's, the last with all but the defect's own atoms held. A free energy adds the ideal gases, those atoms' modes and an O₂'s spin states, less the chosen O's three modes for each O of the film that those atoms include or replace, and no other change in the film's vibrations or edges. To see whether the glass itself had relaxed, each of r²SCAN's forms was undone and relaxed, which can miss a gain. A form one hop away wasn't, and may include one. It's the end of a hop that was recorded, and others may end lower. In, Ga and Zn count as bonded to O, F or N within 2.65, 2.35 and 2.5 Å, and to Cl within 0.35 more. Two anions are bonded within 2.1 Å, or 2.3 with Cl. A metal's count of O leaves out an added O₂. Its bond to O is broken or made if it passes that length by 0.15 Å on both sides. Coordinates are in Å from the middle of the defect's anions, or from the O that has most of a lone hole, as are a form's distances to the chosen site and to other forms. The film's change leaves out any atom that is added or taken out, with its bonds.", "film's_making": "The film is modelled by 7 cubic, periodic and stoichiometric cells of 156 atoms, with no surface and no hydrogen of their own. A learned potential cooled each from a melt, at 10 K/ps from 1,900 to 700 K, at no pressure. 1 more of this film's cells was dropped for beginning to crystallise. r²SCAN relaxed the cells to zero pressure, though a cube keeps a shear stress of about 1 GPa, and aged them: it put a vacancy (neutral, and +2) or a proton at each O, or a hydride beside each metal atom, relaxed, undid that and relaxed again, and kept any form that was over 0.04 eV lower with no O–O or metal–metal bond. A wider search can still find lower ones. A sputtered or ALD film isn't made so, and its structure may differ.", "known_errors": "At 30 sites of ten such defects in three compositions, r²SCAN's search was repeated with up to twice the starts and other random shakes. Of their 55 forms, 51 kept their energy within 0.05 eV. The other four differed by 0.3 to 0.5 eV (20 to 35% of r²SCAN's mean gap), two each way, so a search can miss a lower form. The two that fell were among the five traps beside F or Cl, so the level (+1/−1) may well be too high, there by 0.15 eV. In cells four times as large, relaxed again in r²SCAN at the lower cutoff and with no new search, 55 formation energies moved by 0.13 eV, and 39 levels by 0.12 (root mean squares; both about 9% of that gap). Those of charged added O, of two holes and of two trapped electrons moved by up to 0.5. At the same structures, 16 r²SCAN levels differed in VASP by 0.04 eV, and 47 formation energies by 0.08 (root mean squares; 3 and 6% of that gap). From each method's conduction edge, 27 two-electron levels of added O, and of N, F or Cl in an O's place, lay on average 0.60 eV higher in r²SCAN than in the RPA with G₀W₀'s edge, and 0.42 higher in HSE06 (20 and 14% of G₀W₀'s gap). DD-PBE0's and HISS's differed from the RPA's by 2 and 4% of it (root mean squares).", "lab_check": "No energy or level of this defect in an amorphous film was compared with a measurement, so those and their trends with composition are unchecked. In crystals, the enthalpies of making ZnF₂ and GaF₃ from their metals' oxides and F₂, with O₂ given off, were compared with measured ones, at 298 K and with r²SCAN's harmonic modes. HSE06's were 2.5% off (0.05 eV for each F; a root mean square), within our bar of 0.2 eV, r²SCAN's and DD-PBE0's 3%, and HISS's 6%. In crystalline In₂O₃ and ZnO, r²SCAN's search found no form that traps further electrons. That agrees with measured films of In₂O₃ and (Mg,Zn)O, in which F is a shallow donor, though most of their F gives no carrier. HSE06's gap of amorphous InGaZnO₄ is 21% under measured ones, and DD-PBE0's and HISS's are 8 to 9% over.", "cell": {"atoms": "In24 Zn48 O84", "side_Å": 12.61, "film's_density_g/cm³": 6.17}, "site": "cell 6, site 146 (In2Zn2), an O that was chosen at random, apart from its cell's others", "that_O_in_the_perfect_film": {"its_metals_(and_how_many_O_each_has)": "Zn at 1.95 Å (4 O), Zn at 2.03 Å (4 O), In at 2.12 Å (5 O), In at 2.51 Å (5 O)", "Bader_charge_e": -1.3, "electron's_potential_energy_over_the_mean_at_O_eV": 0.2, "atoms_within_3.5_Å_of_it_xyz": "O 0.00 0.00 0.00; Zn -1.29 0.30 -1.43; Zn 0.58 -1.70 0.95; In 1.23 1.64 -0.55; In -1.96 -0.08 1.57; O -2.64 0.96 -0.13; O -1.29 -2.03 1.78; O 1.76 -0.86 2.30; Zn 0.20 -2.24 -2.13; O -0.40 3.05 -0.64; O -1.59 -1.53 -2.24; O 0.33 -3.11 -0.39; O 1.56 2.53 1.33; O -0.87 0.87 3.10; O 3.25 0.86 0.09; O 1.80 1.37 -2.55; In 1.28 1.02 3.00"}, "cell's_gap_eV": {"r²SCAN": 1.11, "HSE06": 2.24, "DD-PBE0": 2.92, "HISS": 3.13, "HSE06, relaxed": 2.27}, "calculated_static_permittivity_in_the_correction": 14.1, "charges": [{"charge": "+1", "starting_structures": "23", "it_is": "a fluoride ion", "its_anions": [{"atom": "F", "its_metals_(and_how_many_O_each_has)": "Zn at 2.09 Å (4 O), In at 2.20 Å (4 O), Zn at 2.45 Å (5 O)", "Bader_charge_e": -0.81}], "from_the_chosen_site_Å": 0.4, "film's_change": {"furthest_move": "O by 0.49 Å", "bonds_made": "1 Zn–O"}, "atoms_within_3.5_Å_xyz": "F 0.00 0.00 0.00; Zn -1.55 0.67 -1.22; In 1.14 1.84 -0.41; Zn 0.35 -1.99 1.39; Zn -0.11 -2.15 -1.85; O -0.81 2.65 -0.63; O -1.84 -1.32 -1.88; O 1.44 -0.83 2.54; O -2.91 0.95 0.17; O -0.03 -3.08 -0.15; In -2.49 -0.17 1.88; O 1.56 1.35 -2.37; O 2.98 0.93 0.36; O 1.24 2.62 1.52; O -1.60 -2.02 2.01; Zn 3.05 -0.68 1.37; O 1.86 -1.92 -2.15; In 0.89 1.03 3.20", "its_own_atoms'_wavenumbers_cm⁻¹": [304, 271, 142], "formation_energy_eV": {"r²SCAN": -1.73, "HSE06": -1.53, "DD-PBE0": -1.23, "HISS": -1.19, "HSE06, relaxed": -1.5}, "of_which_the_images'_correction_in_r²SCAN_eV": 0.1, "to_add_for_a_free_energy_eV": {"against": "1 bar of F₂ and 0.2 bar of O₂"}}, {"charge": "−1", "starting_structures": "46, of which 36 shared their charge with a band, or had no bond to hold it", "it_is": "a fluoride ion, with two electrons trapped near it", "its_anions": [{"atom": "F", "its_metals_(and_how_many_O_each_has)": "Zn at 2.04 Å (4 O), In at 2.20 Å (4 O)", "Bader_charge_e": -0.81}], "trapped_electrons": {"of_the_highest_filled_level": "In with 3 O has 19% (and gains 0.81 e), Zn with 3 O has 15% (and gains 0.32 e)", "closest_of_those_metals": "In–Zn at 2.61 Å, against 3.28 in the perfect film"}, "from_the_chosen_site_Å": 0.65, "film's_change": {"furthest_move": "O by 2.54 Å", "move_over_0.5_Å": "4 O, 4 Zn and 1 In", "bonds_broken": "3 In–O and 3 Zn–O", "bonds_made": "5 Zn–O"}, "atoms_within_3.5_Å_xyz": "F 0.00 0.00 0.00; Zn -1.63 0.65 -1.04; In 1.08 1.90 -0.26; Zn -0.20 -2.13 -1.62; O -0.91 2.61 -0.47; Zn 0.41 -2.30 1.66; O -1.95 -1.35 -1.68; O 2.80 0.93 0.67; O 1.48 1.42 -2.25; O -2.99 0.88 0.38; O -0.21 -3.16 0.02; O 1.73 -1.90 -1.97; Zn 2.59 -0.50 1.98; In -2.64 -0.37 2.05; O -1.56 -2.11 2.26", "its_own_atoms'_wavenumbers_cm⁻¹": [300, 299, 137], "trapped_electrons'_Kohn–Sham_level_from_the_conduction_edge_eV": {"r²SCAN": -0.32, "HSE06": -0.97, "DD-PBE0": -1.62, "HISS": -1.51, "HSE06, relaxed": -1.04}, "formation_energy_eV": {"r²SCAN": 0.57, "HSE06": 0.41, "DD-PBE0": 0.11, "HISS": 0.28, "HSE06, relaxed": 0.34}, "of_which_the_images'_correction_in_r²SCAN_eV": 0.06, "to_add_for_a_free_energy_eV": {"against": "1 bar of F₂ and 0.2 bar of O₂"}}], "between_the_charges'_forms_in_r²SCAN_Å": {"+1 and −1": 0.3}, "levels_from_the_conduction_edge_eV": {"(+1/−1)": {"r²SCAN": 1.15, "HSE06": 0.97, "DD-PBE0": 0.67, "HISS": 0.74, "HSE06, relaxed": 0.92}}, "stablest_of_these_charges_at_the_conduction_edge,_before_any_hop": {"r²SCAN": "+1", "HSE06": "+1", "DD-PBE0": "+1", "HISS": "+1", "HSE06, relaxed": "+1"}, "those_methods_agree_on_it": true, "formation_energy_of_this_site's_bare_vacancy,_before_any_settling_elsewhere,_by_charge_eV": {"+2": {"r²SCAN": 2.24, "HSE06": 2.53, "DD-PBE0": 3.15, "HISS": 3.66, "HSE06, relaxed": 2.57}, "0": {"r²SCAN": 3.26, "HSE06": 3.01, "DD-PBE0": 3.02, "HISS": 3.39, "HSE06, relaxed": 3.01}}, "energy_of_filling_it_from_½F₂,_with_electrons_at_the_conduction_edge_eV": {"from charge 0 to +1": {"r²SCAN": -4.99, "HSE06": -4.55, "DD-PBE0": -4.25, "HISS": -4.58, "HSE06, relaxed": -4.51}, "from charge +2 to +1": {"r²SCAN": -3.98, "HSE06": -4.07, "DD-PBE0": -4.38, "HISS": -4.85, "HSE06, relaxed": -4.08}}, "if_it_parts_into_that_vacancy_and_a_distant_ion": {"added_ions_compared_in_this_cell": 2, "formation_energy_of_the_lowest_at_−1_eV": {"r²SCAN": -3.33, "HSE06": -3.29, "DD-PBE0": -3.6, "HISS": -3.92, "HSE06, relaxed": -3.31}, "its_sum_with_the_neutral_vacancy's_eV": {"r²SCAN": -0.07, "HSE06": -0.28, "DD-PBE0": -0.58, "HISS": -0.53, "HSE06, relaxed": -0.31}, "that_sum_over_the_searched_form_at_−1_eV": {"r²SCAN": -0.64, "HSE06": -0.69, "DD-PBE0": -0.69, "HISS": -0.82, "HSE06, relaxed": -0.65}, "level_(+1/−1)_with_that_sum,_from_the_conduction_edge_eV": {"r²SCAN": 0.83, "HSE06": 0.63, "DD-PBE0": 0.32, "HISS": 0.33, "HSE06, relaxed": 0.6}}, "notes": ["At charge −1, in r²SCAN, the highest filled level lies within 0.55 eV of the conduction edge, so in a larger cell the band may take its electrons.", "In r²SCAN, HSE06, DD-PBE0, HISS and relaxed HSE06 it's a shallow donor here, unless the ion can leave its site behind, and this form at −1 is at most metastable."], "note_on_the_runs": "A run of rough relaxations has up to four, with the time of all and the steps of the longest.", "run_times": ["rough r²SCAN relaxations of a search, in our DFT code, 30 runs (156 atoms): 70 to 2,078 s each on 4 vCPUs (AMD EPYC, Intel Xeon).", "relaxations with a learned potential, and not DFT (156 atoms): 5 s on one shared H100.", "r²SCAN relaxation and single point, in our DFT code, 2 runs (156 atoms): 180 to 493 s each on 8 vCPUs (AMD EPYC, Intel Xeon).", "single points in HSE06, DD-PBE0, HISS, with the search for lower states, in our DFT code, 2 runs (156 atoms): 45 to 48 s each on one H100.", "HSE06 relaxation and single point, in our DFT code, 2 runs (156 atoms): 22 to 25 s each on one H100.", "r²SCAN force constants by finite differences, in our DFT code, 3 runs (156 atoms): 203 to 366 s each on 8 vCPUs (AMD EPYC, Intel Xeon).", "the molecule F₂ in each method, with its modes, in our DFT code (2 atoms): 186 s on 8 vCPUs (AMD EPYC).", "the molecule O₂ in each method, in our DFT code (2 atoms): 65 s on one H200.", "r²SCAN relaxation and single point, in our DFT code (156 atoms): 10 s on one H200.", "single points in HSE06, DD-PBE0, HISS, with the search for lower states, in our DFT code (156 atoms): 33 s on one H200.", "HSE06 relaxation and single point, in our DFT code (156 atoms): 28 s on one H200.", "single points in r²SCAN, HSE06, DD-PBE0, HISS, with the search for lower states, in our DFT code (156 atoms): 98 s on one H200.", "single points in HSE06, with the search for lower states, in our DFT code (156 atoms): 31 s on one H200."]}